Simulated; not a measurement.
{"formula": "Ba3In3Sn8", "space_group": "Immm", "property": "plasma frequency and Fermi velocity", "method": {"name": "r²SCAN", "program": "The DFT code and BoltzTraP2 26.3.1", "known_error": "In our tests on 28 metals, its plasma frequencies missed the measured ones by 13% in the median and were mostly too high, most of all in the magnets Fe and FeSn, at 1.7 and 2.6 times the measured."}, "notes": ["BoltzTraP2 interpolated the bands from 4063 irreducible k-points. The sums over the Fermi surface are at 300 K, without spin–orbit coupling. The plasma frequency is Drude's, unscreened. All electrons are taken to have one mean free path λ, which isn't calculated. Correlations that make electrons heavier are left out.", "The remaining notes are on the crystal's structure and ground state.", "r²SCAN puts grey tin, the reference for Sn, about 0.1 eV per atom too far below white tin, the metal (against the real difference in Mehl et al., arXiv:2010.07168). So a metal's formation energy can be about 0.1 eV too high for each Sn atom, as our fit to measured intermetallics also finds, with a wide scatter. That changes its energy above the hull only where elemental Sn is a competing phase."], "values": {"plasma_frequency_eV": 3.77, "rms_fermi_velocity_1e5_m_per_s": 6.71, "resistivity_times_mean_free_path_1e-16_ohm_m2": 25.4, "lowest_plasma_frequency_eV": 2.92, "highest_plasma_frequency_eV": 4.41, "resistivity_times_mean_free_path_along_best_axis_1e-16_ohm_m2": 19.4, "resistivity_times_mean_free_path_along_worst_axis_1e-16_ohm_m2": 38.1}, "structure": {"cell": {"a": 5.196, "b": 11.633, "c": 14.73}, "sites": [["Ba", "2a", 0, 0, 0], ["Ba", "4i", 0, 0, 0.3061], ["In", "2d", 0.5, 0, 0.5], ["In", "4h", 0, 0.1868, 0.5], ["Sn", "8l", 0, 0.2773, 0.1489], ["Sn", "8l", 0, 0.3612, 0.3467]], "relaxed_in": "r²SCAN", "starting_structure": "a calculated one from the Alexandria database"}, "ground_state": {"method": "r²SCAN", "program": "dft", "energy_above_hull_meV_per_atom": 91, "magnetic_order": "none"}, "notes_on_the_results": {"notes": ["The plasma frequency is 4.41 eV along a, 3.83 along c and 2.92 along b, with a root mean square of 3.77. On their own k-mesh, these sums have 0.38 states per eV and atom at the Fermi level.", "The resistivity times λ is 19.4 × 10⁻¹⁶ Ω m² along a, 24.9 along c and 38.1 along b, with a harmonic mean of 25.4."]}, "run_times": {"this_property": ["r²SCAN single point with band energies, 13 runs (14 atoms, 135 k-points): from 11 s (bands at 37 k-points) to 1.9 min (bands at 1,354 k-points) on 16 vCPUs, summing to 13 min.", "BoltzTraP2, band interpolation and Boltzmann transport, 5 runs (14 atoms, 9 bands): from 5 s (37 irreducible k-points) to 24 s (1,491 irreducible k-points) on 4 vCPUs (AMD EPYC), summing to 51 s.", "BoltzTraP2, band interpolation and Boltzmann transport (14 atoms, 9 bands, 4,063 irreducible k-points): 58 s on 32 vCPUs (AMD EPYC).", "Together these used 4.0 vCPU-hours."]}}